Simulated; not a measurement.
{"formula": "Co13Ga3", "space_group": "Amm2", "property": "electric field gradients and quadrupole couplings", "method": {"name": "r²SCAN", "program": "dft", "known_error": "In our tests on 74 crystals, none a known magnet or with a U, 83 quadrupole couplings lay typically 10% from the measured ones, but small ones can be far off, and in four salts with nearly degenerate d orbitals Fe's Mössbauer splittings were mostly 1.6 to 3 times too large."}, "notes": ["The gradients are for atoms at rest. Vzz is the tensor's principal value of largest size. A coupling is the size of eQVzz/h, for the isotope's tabulated quadrupole moment Q (Stone, IAEA, INDC(NDS)-0833, 2021). A site's number counts its element's sites in the structure's order.", "The gradients are those of the magnetic state, whose order, uneven filling of the orbitals or slight distortion can give a site a gradient or an asymmetry that the structure's symmetry forbids. Where it makes a site's atoms differ, the largest is given. An NQR line leaves out the hyperfine field of that order, which would split it.", "The remaining notes are on the crystal's structure and ground state.", "r²SCAN puts the magnetic metals Cr, Fe and Co too low in energy beside many of their compounds, so one that has been made can seem unstable, most of all where that element is among its competing phases.", "r²SCAN can give a metal moments that are too large, or that the real one lacks, and can choose the wrong order."], "caution": "Some of these results are doubtful; see the notes after them.", "structure": {"cell": {"a": 7.211, "b": 6.969, "c": 7.226}, "sites": [["Co", "2a", 0, 0, 0], ["Co", "2a", 0, 0, 0.4825], ["Co", "2b", 0.5, 0, -0.0007], ["Co", "4c", 0.2445, 0, 0.2344], ["Co", "4d", 0, 0.2475, 0.2408], ["Co", "4e", 0.5, 0.2454, 0.7353], ["Co", "8f", 0.2462, 0.2485, 0.4912], ["Ga", "2b", 0.5, 0, 0.4721], ["Ga", "4c", 0.2451, 0, 0.7475]], "relaxed_in": "r²SCAN", "starting_structure": "a calculated one from the Alexandria database"}, "values": {"sites": {"Co1": {"Vzz_1e21_V_per_m2": -1.15, "asymmetry": 0.78, "isotope": "59Co", "quadrupole_coupling_size_MHz": 11.7, "highest_NQR_line_MHz": 2.35}, "Co2": {"Vzz_1e21_V_per_m2": -1.88, "asymmetry": 1.0, "isotope": "59Co", "quadrupole_coupling_size_MHz": 19.1, "highest_NQR_line_MHz": 3.66}, "Co3": {"Vzz_1e21_V_per_m2": -1.22, "asymmetry": 0.75, "isotope": "59Co", "quadrupole_coupling_size_MHz": 12.4, "highest_NQR_line_MHz": 2.5}, "Co4": {"Vzz_1e21_V_per_m2": 1.27, "asymmetry": 0.85, "isotope": "59Co", "quadrupole_coupling_size_MHz": 12.9, "highest_NQR_line_MHz": 2.56}, "Co5": {"Vzz_1e21_V_per_m2": 0.89, "asymmetry": 0.98, "isotope": "59Co", "quadrupole_coupling_size_MHz": 9.03, "highest_NQR_line_MHz": 1.74}, "Co6": {"Vzz_1e21_V_per_m2": -1.52, "asymmetry": 0.6, "isotope": "59Co", "quadrupole_coupling_size_MHz": 15.5, "highest_NQR_line_MHz": 3.19}, "Co7": {"Vzz_1e21_V_per_m2": 1.52, "asymmetry": 0.46, "isotope": "59Co", "quadrupole_coupling_size_MHz": 15.4, "highest_NQR_line_MHz": 3.23}, "Ga1": {"Vzz_1e21_V_per_m2": -2.7, "asymmetry": 0.42, "Vzz_axis": "along b", "isotope": "69Ga", "quadrupole_coupling_size_MHz": 11.2, "highest_NQR_line_MHz": 5.75}, "Ga2": {"Vzz_1e21_V_per_m2": 2.08, "asymmetry": 0.53, "Vzz_axis": "along its bonds to Co and Ga", "isotope": "69Ga", "quadrupole_coupling_size_MHz": 8.58, "highest_NQR_line_MHz": 4.49}}}, "ground_state": {"method": "r²SCAN", "program": "dft", "energy_above_hull_meV_per_atom": 49, "magnetic_order": "ferromagnetic"}, "notes_on_the_results": {"notes": ["By Löwdin's projections, Ga1's p orbital along the axis of Vzz holds 1.02 electrons, and the two across it 0.89 each on average; Ga2's p orbital along the axis of Vzz holds 0.88 electrons, and the two across it 0.97 each on average. These counts move charge from anions to cations, so they compare only between sites with like neighbours, and to about 0.03 electron. In our tests an imbalance of under 0.2 electron followed the gradient poorly.", "At Co1, Co2, Co3, Co4, Co5, Co6 and Co7, a coarser mesh of k-points may change the gradient by up to a quarter, or by 0.04 × 10²¹ V/m² where it is small.", "Where the asymmetry is near 1, Vzz's sign and axis say little."]}, "run_times": {"this_property": ["r²SCAN single point with electric field gradients, 2 runs (16 atoms, spin-polarised): 3.4 min (500 k-points) and 8.8 min (972 k-points) on 16 vCPUs (AMD EPYC).", "r²SCAN single point (16 atoms, 500 k-points, spin-polarised): 3.0 min on 16 vCPUs (AMD EPYC).", "Together these used 4.0 vCPU-hours."]}}